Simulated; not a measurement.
{"formula": "RbBr", "space_group": "Fm-3m", "property": "sound speeds, the Debye temperature, and rough estimates of the thermal conductivity", "method": {"name": "Christoffel's equation for sound, starting from the crystal as relaxed in BLYP", "program": "dft", "run_in": "BLYP", "by_quantity": ["Debye temperature, longitudinal speed of sound, transverse speed of sound: BLYP, from the elastic constants"], "in_general": "The elastic constants, from strained cells in the ground state's own method, give the speeds and the Debye temperature. Cahill's model gives the conductivity of a glass, and Slack's formula a rough one for the crystal, with no scattering calculated and the anharmonicity guessed from Poisson's ratio. In our test on 51 measured crystals, with r²SCAN's elastic constants, Slack's was typically off by a factor of 2.6, either way. The ground state's own program gives the stresses. Our own scripts fit the elastic constants to them, and apply the published formulas."}, "structure": {"cell": {"a": 7.152}, "sites": [["Rb", "4a", 0, 0, 0], ["Br", "4b", 0.5, 0.5, 0.5]], "relaxed_in": "BLYP", "starting_structure": "a measured one from the Crystallography Open Database"}, "values": {"longitudinal_sound_speed_of_a_polycrystal_in_km/s": 2.48, "shear_sound_speed_of_a_polycrystal_in_km/s": 1.41, "Debye_mean_of_the_sound_speeds_in_km/s": 1.55, "highest_sound_speed_in_any_direction_in_km/s": 2.76, "lowest_sound_speed_in_any_direction_in_km/s": 1.21, "acoustic_impedance_of_a_polycrystal_in_MRayl": 7.4, "Debye_temperature_from_the_elastic_constants_in_K": 129, "least_lattice_thermal_conductivity_at_300_K_by_Cahill's_model_in_W/(m_K)": 0.23, "lattice_thermal_conductivity_at_300_K_by_Slack's_formula_in_W/(m_K)": 1.8}, "notes_on_the_results": {"notes": ["Sound, from the elastic constants by the DFT code's BLYP: in a polycrystal 2.48 km/s lengthwise and 1.41 in shear, from a bulk modulus of 10.4 GPa, a shear modulus of 6.0 GPa and a density of 3.00 g/cm³. Its acoustic impedance is 7.4 MRayl.", "The three waves' speeds in km/s are 2.76, 1.21 and 1.21 along a. Over all directions they range from 1.21 to 2.76.", "Debye temperature: 129 K, from a mean speed of 1.55 km/s, which is over the single crystal's directions and weights the slowest waves most.", "Cahill's model gives 0.23 W/(m K) at 300 K for the conductivity that its lattice would have as a glass, which is roughly the least that it could have.", "Slack's formula gives 1.8 W/(m K) at 300 K, for 2 atoms in the primitive cell and a Grüneisen parameter of 1.54, which is only guessed from Poisson's ratio, 0.26. No scattering of phonons was calculated."]}, "run_times": {"this_calculation": ["BLYP relaxation in a fixed cell for the elastic constants, 2 runs (2 atoms, 6×6×6 k-mesh, 1 step): 1 to 2 s each on 4 vCPUs (Intel Xeon)."]}}